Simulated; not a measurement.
{"formula": "TiCuAu2", "space_group": "Pmmn", "property": "orbital make-up of the electronic states", "method": {"name": "r²SCAN, with Löwdin's projections of the states", "program": "our DFT code", "known_error": "In our tests on 61 crystals, our DFT code and VASP agreed within 0.05 eV on a centre and 1 point on a share nine times in ten, but another choice of orbitals often changes a share by 10 to 60% of itself, and typically moves a centre by 0.1 eV, or by 0.3 for an early metal's d and 0.7 for a metal's p."}, "notes": ["Our DFT code projects the states on free atoms' orbitals, made orthogonal by Löwdin's method, and our own script averages over energy, so counts and shares are approximate.", "A shell's centre is the mean energy of the middle 80% of its filled states, over all its element's atoms, and its marks are the means around their 10% and 90% points. Its count includes its share of the bonds, so a formally empty shell has one too.", "Energies are from the Fermi level, and states are counted down to −12 eV, or −17 for Ti 3d. A shell may have gaps between its marks, so its centre is a mean and needn't be a level. Weight in a distant band can pull a mark far out, and the centre too.", "Densities of states are of both spins, and are converged to about 5%, except beside narrow peaks and in dips. Those at the Fermi level are averaged over about 0.1 eV, so beside a steep edge they take in its tail.", "The rest of the states lies in shells that aren't named, such as most elements' outer s, or in no orbital, as between the atoms. Most metals' empty p shells aren't projected on, so their neighbours' counts and shares take in part of that weight.", "These states are calculated without spin–orbit coupling, which would split Au 5d."], "structure": {"origin_choice": 2, "cell": {"a": 4.565, "b": 5.88, "c": 4.633}, "sites": [["Ti", "2a", 0.25, 0.25, 0.1713], ["Cu", "2b", 0.25, 0.75, 0.1793], ["Au", "4e", 0.25, 0.5034, 0.6873]], "relaxed_in": "r²SCAN", "starting_structure": "a calculated one from the Alexandria database"}, "values": {"filled_shells": {"Ti 3d": {"electrons_per_atom": 2.9, "centre_eV": -2.27, "lower_mark_eV": -6.2, "upper_mark_eV": -0.2}, "Cu 3d": {"electrons_per_atom": 9.7, "centre_eV": -2.9, "lower_mark_eV": -4.6, "upper_mark_eV": -2.2}, "Au 5d": {"electrons_per_atom": 9.6, "centre_eV": -5.33, "lower_mark_eV": -6.7, "upper_mark_eV": -3.3}}, "states_at_the_fermi_level_per_eV_per_atom": 0.59, "mean_states_per_eV_per_atom_in_ranges_from_the_fermi_level": {"−1.5 to 0 eV": 0.49, "−0.3 to 0 eV": 0.51, "0 to 0.3 eV": 0.63, "0 to 1.5 eV": 1.03}, "shares_at_the_fermi_level_percent": {"Ti 3d": 66, "Au 5d": 10, "Cu 3d": 4, "the rest": 20}, "states_at_the_fermi_level_per_eV_per_atom_of_its_element": {"Ti 3d": 1.55, "Cu 3d": 0.087, "Au 5d": 0.12}}, "ground_state": {"method": "r²SCAN", "program": "our DFT code", "energy_above_hull_meV_per_atom": 60, "magnetic_order": "none"}, "notes_on_the_results": {"notes": ["Within 1.5 eV of the Fermi level the density of states, per eV and atom and averaged over about 0.1 eV, is highest (2.25) at +1.10 eV. It stays above half of that from +0.88 to +1.33 eV. Within 1.5 eV of the Fermi level it is lowest (0.36) at −1.30 eV."]}, "run_times": {"this_property": ["Our DFT code, r²SCAN single point with density of states (8 atoms, 384 k-points, 2,310-point k-mesh for the density of states): 29 s on 16 vCPUs (Intel Xeon)."]}}